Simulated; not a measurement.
{"formula": "K2ZrGeS5", "space_group": "Cmc2_1", "property": "effective masses", "method": {"name": "r²SCAN+rVV10 without spin–orbit coupling or phonons, as the bare bands' conductivity masses, averaged over each edge's carriers at 300 K", "program": "The DFT code and BoltzTraP2 26.3.1", "known_error": "In our tests against HSE06 with spin–orbit coupling, r²SCAN's mean masses were 8% off for the electrons of 12 semiconductors and 13% off for the holes of nine, which were mostly too light."}, "notes": ["A carrier's mass is the harmonic mean over directions.", "The distance to the next band is the least at one k-point, among the states within 0.1 eV of the edge.", "The remaining notes are on the crystal's structure and ground state.", "The gap in r²SCAN+rVV10 is typically 20 to 30% too narrow, by our tests."], "structure": {"cell": {"a": 3.739, "b": 18.187, "c": 13.435}, "sites": [["K", "4a", 0, 0.1221, 0], ["K", "4a", 0, 0.1331, 0.3576], ["Zr", "4a", 0, 0.2123, 0.6488], ["Ge", "4a", 0, 0.4395, 0.2638], ["S", "4a", 0, 0.0483, 0.6596], ["S", "4a", 0, 0.302, 0.0266], ["S", "4a", 0, 0.3171, 0.2894], ["S", "4a", 0, 0.3379, 0.6778], ["S", "4a", 0, 0.4983, 0.399]], "relaxed_in": "r²SCAN+rVV10", "starting_structure": "a calculated one from the Alexandria database"}, "values": {"electron_mass_mₑ": 0.45, "electron_masses_by_direction_mₑ": {"along a": 0.19, "along c": 0.83, "along b": 3.3}, "electron_density_of_states_mass_mₑ": 0.71, "effective_density_of_conduction_states_at_300_K_per_cm3": 1.5e+19, "conduction_bottom_at": "Γ", "distance_to_the_next_conduction_band_eV": 0.21, "hole_mass_mₑ": 1.2, "hole_masses_by_direction_mₑ": {"along a": 0.45, "along c": 8.5, "along b": 18}, "hole_density_of_states_mass_mₑ": 2.7, "effective_density_of_valence_states_at_300_K_per_cm3": 1.1e+20, "valence_top_at": "Γ", "distance_to_the_next_valence_band_eV": 0.0}, "ground_state": {"method": "r²SCAN+rVV10", "program": "dft", "energy_above_hull_meV_per_atom": 34, "magnetic_order": "none"}, "run_times": {"this_property": ["r²SCAN+rVV10 single point with band energies, 6 runs (18 atoms, 20 k-points): from 17 s (bands at 34 k-points) to 2.4 min (bands at 320 k-points) on 16 vCPUs, summing to 5.7 min.", "BoltzTraP2, band interpolation and Boltzmann transport (18 atoms, 8 bands, 487 irreducible k-points): 15 s on 4 vCPUs (Intel Xeon).", "Together these used 93 vCPU-minutes."]}}